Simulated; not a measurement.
{"formula": "Sc3Se", "space_group": "Pnma", "property": "magnetic ground state among collinear orders", "method": {"name": "r²SCAN", "program": "dft", "known_error": "On metals with no moment on V to Ni or in an f shell in our tests, it told rightly whether a magnet has a net moment or is an antiferromagnet in 4 of 7, gave moments to 7 of 18 that have no magnetic order, and made weak magnets' moments several times too large. Its competing phases and elements may have used any of our builds. Put on one zero, their energies agreed within 0.13 meV per atom in nine of ten, but about one magnetic run in fifty ended in another state."}, "notes": ["The moments are spins alone, and a site's is that within a sphere whose radius is about 0.4 of its atom's shortest bond.", "A label such as Sc1 counts that element's sites, in the structure's order."], "caution": "Some of these results are doubtful; see the notes after them.", "structure": {"cell": {"a": 6.578, "b": 8.743, "c": 6.086}, "sites": [["Sc", "4c", 0.0207, 0.25, 0.1684], ["Sc", "8d", 0.1925, 0.0477, 0.6304], ["Se", "4c", 0.3647, 0.25, 0.9196]], "relaxed_in": "r²SCAN", "starting_structure": "a calculated one from the Alexandria database"}, "values": {"magnetic_order": "antiferromagnetic", "kind_of_order_is_decided_in_this_method": true, "net_moment_μB_per_formula_unit": 0.0, "site_moments_μB": {"Sc1": [0.03, -0.03], "Sc2": [0.24, -0.24]}, "list_of_orders": [{"order": "the ground state's order (spins opposed in none of the Sc2–Sc2 pairs at 3.11 Å, all at 3.22 Å, all at 5.06 Å, none at 5.31 Å and all of the bridged Sc2–Sc2 pairs at 5.38 Å)", "energy_meV_per_magnetic_atom": -17.2}, {"order": "weak moments", "energy_meV_per_magnetic_atom": -5.4}, {"order": "spins opposed in none of the Sc2–Sc2 pairs at 3.11 Å and all at 3.22 Å (0.2 μB on only half of the Sc)", "energy_meV_per_magnetic_atom": -1.2}, {"order": "parallel spins (0.1 μB on Sc)", "energy_meV_per_magnetic_atom": 0}]}, "ground_state": {"method": "r²SCAN", "program": "dft", "energy_above_hull_meV_per_atom": 24}, "notes_on_the_results": {"notes": ["By their coarse meshes of k-points, the list's energies can be several meV off.", "Spins are parallel out to 3.10 Å, and opposed in all of the Sc2–Sc2 pairs at 3.24 Å and in none at 3.54 Å. The spins form (001) layers 1.6 Å apart, two up and two down. The pairs that Se bridges at over 140° are Sc–Se–Sc at 5.38 Å (143°), all opposed. DFT often gives a metal weak moments that the real one lacks, so this one's may not be real.", "This is the lowest state found from 15 collinear starts. The list's distances and energies, per magnetic atom, are from rougher runs with fewer k-points, on the structure relaxed from parallel spins. With the two compared states relaxed and with the full k-points, this state lies 17.6 meV per magnetic atom below parallel spins. The list leaves out the state without moments, which lies at +2.9. The atoms that count as magnetic here are 2/3 of the Sc."]}}